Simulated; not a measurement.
{"material": "amorphous SiO₂/largely crystalline HfO₂ with an oxide layer of 50% Pm and 50% Sm, at 10.9×10¹⁴ cations/cm²", "family": "thinner and thicker dipole layers between amorphous silica and largely crystalline hafnia", "design": {"dopant": "Pm", "codopant": "Sm", "share": 50, "cations": 12}, "added_cations_1e14_per_cm2": {"Pm": 5.44, "Sm": 5.44}, "method": "Learned potentials made this structure. NEP89 quenched the two films, and PET-MAD relaxed them, and then, with every mass set to 25 u, melted the middle of the stack at 5000 K, held it at 3200 K for 4.5 ps, cooled it to 1400 K in 9 ps and then to 100 K, and relaxed it. r²SCAN in our DFT code at 500 eV (PAW, Γ point, dipole correction) then relaxed it for up to 12 steps, towards 0.12 eV/Å. Atoms tagged 0 stayed where the potentials put them, and those tagged 2 moved as one body. The undoped stacks' and crystalline oxides' values were calculated beforehand in our DFT code, with the same PAW files. A threshold shift is the vacuum step of a blank, which is the same stack with a layer of HfO₂, less this stack's. The learned potential is poor for open 4f shells, so it melted La in place of Pm, and only the DFT relaxation tells the two apart. There Pm is trivalent, with its 4f electrons held in the core, so their levels are left out of the gap. The learned potential is poor for open 4f shells, so it melted Y in place of Sm, and only the DFT relaxation tells the two apart. There Sm is trivalent, with its 4f electrons held in the core, so their levels are left out of the gap. The blank's layer has as many cations as this one. What HSE06 adds to the blank is taken from a blank with eight. No cell was tested for whether bonds still join the silica to the hafnia.", "check_against_measurements": "At this dose the method failed its check. With La, Al and Y, mean shifts from the blank were 0.37 V off, where predicting no shift gives 0.29, though the three came out in the measured order. From the stack with no layer, which wasn't the check's zero, they were 0.20 V off. The measured values were interpolated or scaled from other doses, and the other elements and quantities are unchecked at this one. No measured shift was compared for Pm. No measured shift was compared for Sm.", "limits": "There is no silicon channel, gate metal or fixed charge, and the layer was put at the interface by hand. The potentials have no explicit long-range electrostatics. PET-MAD's energies favour large dipoles more than r²SCAN's do, so it probably exaggerates differences between layers. The slab's free faces can set its gap. The melt's height is fixed by an assumed volume for each oxide, which the added thickness mostly repeats.", "note": "This is one small glass. Its step scatters from glass to glass by 0.6 to 1.2 V, depending on the layer, so only the mean of many is a prediction. A state's shares are as our DFT code divides it among the atoms, and another division would give other shares.", "caution": "Some of these results are doubtful; see the notes after them.", "zero_of_the_shifts": "The blank only adds HfO₂ to HfO₂, which should shift nothing, yet its vacuum step lies 0.41 ± 0.05 V from that of the stack with no layer, for an unknown cause. So the zero of these shifts is unsure by about that much, and those from the blank were mostly more negative than the measured ones.", "threshold_shift_of_all_cells_V": {"mean": -0.766, "standard_error": 0.071, "cells": 128, "mean_from_the_stack_with_no_layer": -0.356}, "r2SCAN": {"vacuum_step_hafnia_less_silica_eV": -1.437, "slab_gap_eV": 3.922, "highest_filled_state_shares": {"O": 0.95, "Si": 0.0, "Hf": 0.03, "Sm": 0.01, "Pm": 0.01}, "lowest_empty_state_shares": {"O": 0.39, "Si": 0.0, "Hf": 0.61, "Sm": 0.0, "Pm": 0.0}, "threshold_shift_V": -0.501, "largest_force_left_eV_per_angstrom": 0.444, "dopants": {"Pm": {"effective_coordination_number": 5.1, "oxygen_bond_angstrom": 2.355, "share_of_its_oxygens_on_Si": 0.41, "share_of_its_oxygens_on_Hf": 0.52}, "Sm": {"effective_coordination_number": 5.27, "oxygen_bond_angstrom": 2.321, "share_of_its_oxygens_on_Si": 0.5, "share_of_its_oxygens_on_Hf": 0.46}}, "Si_O_Si_bridges": 40, "oxygens_on_one_Si": 16, "O_O_bonds": 0}, "structure_from_the_learned_potentials": {"cell_angstrom": [10.5, 10.5, 31.0], "elements": "O O Si O O O O Si O O O Si O O O Si O Si Si O O O O O O O Si O Si Si O O O Si O O Si O Si O Si O O O O Si O O Si O Si O O O O Si O O Si O O Si Si O O Si Si O Si Si O O O Hf O Hf O Hf Hf Hf Hf Hf O O O O O Hf O O O O O O O Hf O Hf O Hf O Hf O O Hf O Hf O Hf O O O Hf O O O O Hf O O O O O Hf O Hf Hf O O O Hf O Hf O O O O Hf O Hf O O O O O Sm Pm O Pm O O Pm Sm O O O Sm O O Pm O Sm O O Sm O Pm Sm Pm O O O O O", "tags": "011101100111100111110100110110010101000001100110000011000111101100001101111222121222221211121211222122211122121111222122121211211211111122222121111111111111111111111111111111", "positions_angstrom": [[8.967, 6.445, 8.429], [9.863, 7.748, 15.306], [0.477, 1.457, 14.258], [5.261, 6.693, 10.002], [9.405, 0.626, 8.315], [3.768, 5.906, 14.736], [9.13, 4.951, 10.524], [9.169, 3.607, 6.56], [5.308, 5.463, 5.602], [3.686, 3.319, 15.461], [2.326, 8.056, 15.194], [5.07, 6.53, 11.64], [3.609, 7.176, 11.998], [7.286, 8.563, 8.193], [1.901, 3.538, 7.842], [10.037, 9.635, 12.429], [6.136, 7.588, 12.454], [2.318, 4.122, 9.315], [9.252, 10.411, 9.749], [2.766, 9.429, 9.892], [4.008, 9.13, 7.682], [3.248, 5.458, 9.622], [6.119, 5.39, 8.034], [0.86, 5.498, 9.103], [3.429, 1.824, 11.508], [5.613, 10.123, 11.659], [3.455, 10.267, 8.678], [7.764, 0.266, 10.253], [3.74, 7.3, 15.649], [6.698, 5.622, 6.482], [3.082, 10.198, 5.52], [10.181, 0.078, 11.087], [2.336, 0.606, 7.854], [7.722, 7.649, 12.09], [7.866, 4.524, 6.135], [10.079, 0.152, 13.728], [9.377, 0.523, 6.688], [7.292, 7.122, 6.127], [1.704, 3.716, 6.24], [3.676, 7.601, 5.386], [1.979, 0.696, 6.259], [3.758, 7.003, 17.244], [5.502, 5.077, 12.121], [3.804, 6.419, 7.566], [4.608, 0.813, 9.2], [2.294, 2.88, 12.051], [5.953, 2.171, 10.924], [8.884, 2.026, 6.236], [8.414, 7.812, 9.104], [9.402, 3.874, 8.146], [4.685, 5.792, 8.757], [0.396, 0.261, 6.111], [1.645, 3.503, 10.688], [1.217, 2.078, 12.962], [2.661, 4.949, 5.677], [9.754, 5.168, 9.05], [0.123, 4.007, 5.878], [8.678, 3.896, 12.865], [6.718, 0.72, 11.419], [2.974, 4.009, 13.007], [7.783, 7.493, 10.516], [7.172, 8.71, 6.559], [9.374, 5.123, 12.126], [3.879, 3.266, 9.368], [8.358, 9.813, 6.19], [4.127, 9.036, 6.065], [3.829, 6.07, 5.984], [2.122, 2.226, 5.683], [3.01, 4.484, 14.577], [4.447, 2.046, 10.228], [5.762, 9.239, 5.893], [9.639, 8.835, 9.386], [1.46, 0.837, 15.389], [7.034, 3.45, 20.179], [6.599, 2.844, 15.078], [3.845, 9.473, 24.079], [0.343, 5.592, 25.559], [2.092, 1.637, 25.182], [4.944, 1.656, 15.806], [7.34, 4.229, 24.089], [5.296, 7.224, 21.778], [2.093, 6.889, 25.187], [9.083, 5.639, 23.607], [7.345, 8.037, 25.614], [9.08, 0.388, 23.596], [0.342, 8.035, 25.609], [4.384, 9.084, 21.861], [0.342, 4.226, 24.084], [5.192, 7.406, 19.775], [6.46, 0.42, 16.27], [7.301, 9.672, 22.015], [5.595, 8.359, 23.798], [6.515, 5.091, 18.999], [2.092, 5.638, 23.603], [7.598, 2.498, 18.386], [0.124, 8.532, 20.032], [7.34, 2.784, 25.611], [7.342, 9.475, 24.079], [9.089, 3.113, 23.795], [8.978, 5.82, 21.45], [9.092, 8.359, 23.795], [0.341, 9.474, 24.08], [7.337, 0.342, 25.553], [10.381, 1.897, 21.148], [7.21, 7.014, 19.045], [0.329, 9.874, 21.836], [9.088, 1.638, 25.181], [5.591, 3.112, 23.797], [1.8, 0.981, 21.514], [5.594, 5.641, 23.605], [3.859, 1.25, 21.647], [4.426, 0.798, 14.216], [0.477, 3.62, 20.004], [7.277, 1.538, 21.004], [3.844, 0.339, 25.552], [2.094, 3.109, 23.792], [0.343, 2.782, 25.604], [8.958, 0.461, 21.476], [5.59, 0.389, 23.593], [3.843, 8.034, 25.609], [7.208, 6.868, 21.288], [2.093, 8.359, 23.795], [7.484, 4.316, 21.979], [5.594, 6.888, 25.192], [5.066, 3.165, 20.033], [3.71, 1.838, 19.339], [5.59, 1.635, 25.182], [1.511, 4.669, 15.201], [3.851, 5.856, 21.575], [0.334, 0.342, 25.552], [5.57, 0.281, 21.446], [8.929, 10.186, 16.48], [1.781, 6.228, 21.53], [9.163, 7.142, 19.632], [5.265, 0.259, 19.454], [2.201, 2.726, 20.558], [7.339, 5.592, 25.569], [9.091, 6.889, 25.191], [3.839, 2.781, 25.611], [3.843, 4.226, 24.086], [2.09, 0.386, 23.599], [9.014, 4.437, 19.874], [3.842, 5.591, 25.561], [2.107, 7.896, 20.436], [0.143, 3.241, 18.046], [6.62, 3.434, 12.918], [4.029, 5.246, 19.052], [9.941, 2.376, 15.095], [7.51, 8.158, 15.855], [6.867, 8.661, 18.006], [0.301, 4.609, 21.944], [1.849, 7.444, 10.464], [0.468, 9.375, 16.247], [4.993, 8.196, 15.139], [0.401, 5.565, 12.378], [3.69, 1.119, 17.35], [7.47, 0.247, 18.259], [2.295, 0.251, 19.76], [8.498, 9.009, 12.587], [3.493, 8.934, 18.816], [7.846, 6.357, 17.152], [8.071, 1.142, 14.908], [0.973, 8.8, 18.222], [7.413, 1.256, 12.78], [0.787, 6.716, 14.174], [3.053, 3.421, 18.219], [4.124, 9.408, 13.136], [1.768, 2.758, 16.652], [8.599, 4.174, 17.294], [0.68, 8.502, 12.486], [1.617, 5.293, 19.797], [8.508, 6.422, 12.769], [9.134, 10.018, 19.742], [0.006, 7.189, 21.731]]}, "structure_after_r2SCAN": {"cell_angstrom": [10.5, 10.5, 31.0], "elements": "O O Si O O O O Si O O O Si O O O Si O Si Si O O O O O O O Si O Si Si O O O Si O O Si O Si O Si O O O O Si O O Si O Si O O O O Si O O Si O O Si Si O O Si Si O Si Si O O O Hf O Hf O Hf Hf Hf Hf Hf O O O O O Hf O O O O O O O Hf O Hf O Hf O Hf O O Hf O Hf O Hf O O O Hf O O O O Hf O O O O O Hf O Hf Hf O O O Hf O Hf O O O O Hf O Hf O O O O O Sm Pm O Pm O O Pm Sm O O O Sm O O Pm O Sm O O Sm O Pm Sm Pm O O O O O", "tags": "011101100111100111110100110110010101000001100110000011000111101100001101111222121222221211121211222122211122121111222122121211211211111122222121111111111111111111111111111111", "positions_angstrom": [[8.967, 6.445, 8.429], [10.568, 7.579, 15.112], [0.778, 1.505, 14.137], [5.262, 6.728, 9.986], [9.405, 0.626, 8.315], [4.114, 5.87, 14.604], [9.158, 4.942, 10.54], [9.169, 3.607, 6.56], [5.308, 5.463, 5.602], [4.166, 3.16, 14.913], [3.083, 8.154, 15.124], [5.125, 6.557, 11.617], [3.669, 7.209, 12.069], [7.286, 8.563, 8.193], [1.901, 3.538, 7.842], [10.274, 9.644, 12.342], [6.21, 7.669, 12.379], [2.184, 4.342, 9.238], [9.311, 10.367, 9.711], [2.757, 9.43, 9.865], [4.008, 9.13, 7.682], [3.182, 5.587, 9.653], [6.119, 5.39, 8.034], [0.86, 5.498, 9.103], [3.675, 2.096, 11.364], [5.705, 10.232, 11.649], [3.455, 10.267, 8.678], [7.806, 0.11, 10.186], [4.395, 7.206, 15.578], [6.698, 5.622, 6.482], [3.082, 10.198, 5.52], [10.264, 0.083, 11.006], [2.336, 0.606, 7.854], [7.817, 7.688, 12.103], [7.866, 4.524, 6.135], [10.399, 0.2, 13.588], [9.377, 0.523, 6.688], [7.292, 7.122, 6.127], [1.704, 3.716, 6.24], [3.676, 7.601, 5.386], [1.979, 0.696, 6.259], [4.389, 6.844, 17.148], [5.611, 5.131, 12.105], [3.804, 6.419, 7.566], [4.608, 0.813, 9.2], [2.464, 3.023, 11.889], [6.169, 2.229, 10.693], [8.884, 2.026, 6.236], [8.414, 7.812, 9.104], [9.402, 3.874, 8.146], [4.685, 5.792, 8.757], [0.396, 0.261, 6.111], [1.69, 3.52, 10.556], [1.451, 2.205, 12.855], [2.661, 4.949, 5.677], [9.754, 5.168, 9.05], [0.123, 4.007, 5.878], [9.185, 4.019, 12.98], [6.811, 0.787, 11.281], [3.009, 4.292, 12.77], [7.869, 7.493, 10.541], [7.172, 8.71, 6.559], [9.578, 5.271, 12.091], [4.211, 3.542, 9.181], [8.358, 9.813, 6.19], [4.127, 9.036, 6.065], [3.829, 6.07, 5.984], [2.122, 2.226, 5.683], [3.397, 4.429, 14.357], [4.645, 2.234, 10.023], [5.762, 9.239, 5.893], [9.686, 8.796, 9.338], [1.862, 0.865, 15.145], [7.753, 3.368, 19.905], [7.113, 2.881, 15.046], [4.571, 9.388, 23.844], [1.069, 5.507, 25.324], [2.818, 1.552, 24.948], [5.427, 1.705, 15.812], [8.066, 4.144, 23.854], [5.996, 7.129, 21.515], [2.819, 6.804, 24.952], [9.809, 5.555, 23.373], [8.071, 7.952, 25.379], [9.807, 0.304, 23.361], [1.069, 7.95, 25.375], [5.106, 9.02, 21.652], [1.068, 4.141, 23.85], [5.872, 7.301, 19.56], [6.91, 0.522, 16.37], [8.007, 9.609, 21.779], [6.322, 8.274, 23.564], [7.057, 4.993, 18.889], [2.818, 5.554, 23.369], [8.331, 2.453, 18.133], [0.891, 8.415, 19.85], [8.066, 2.699, 25.377], [8.068, 9.39, 23.845], [9.815, 3.028, 23.561], [9.672, 5.759, 21.243], [9.818, 8.274, 23.56], [1.068, 9.389, 23.846], [8.063, 0.257, 25.319], [11.072, 1.819, 20.966], [7.949, 6.808, 18.803], [1.06, 9.771, 21.642], [9.814, 1.554, 24.947], [6.317, 3.028, 23.563], [2.498, 0.877, 21.266], [6.32, 5.556, 23.371], [4.534, 1.219, 21.428], [5.183, 0.632, 14.288], [1.061, 3.528, 19.81], [8.007, 1.376, 20.632], [4.57, 0.254, 25.318], [2.82, 3.025, 23.558], [1.069, 2.698, 25.37], [9.673, 0.346, 21.246], [6.316, 0.305, 23.359], [4.569, 7.949, 25.375], [7.913, 6.788, 21.083], [2.819, 8.275, 23.56], [8.208, 4.202, 21.752], [6.32, 6.803, 24.957], [5.804, 2.942, 19.842], [4.433, 1.687, 19.077], [6.316, 1.55, 24.948], [1.97, 4.558, 15.139], [4.589, 5.682, 21.342], [1.06, 0.257, 25.317], [6.246, 0.236, 21.229], [9.372, 9.903, 16.218], [2.526, 6.061, 21.278], [9.875, 7.093, 19.444], [5.872, 0.048, 19.242], [2.822, 2.511, 20.007], [8.065, 5.508, 25.335], [9.817, 6.805, 24.956], [4.565, 2.697, 25.377], [4.569, 4.141, 23.851], [2.816, 0.302, 23.365], [9.676, 4.421, 19.671], [4.568, 5.507, 25.326], [2.888, 7.704, 20.224], [0.74, 3.194, 17.844], [7.001, 3.564, 12.854], [4.759, 5.119, 18.904], [10.206, 2.323, 15.061], [8.287, 7.841, 15.693], [7.569, 8.404, 17.744], [1.023, 4.492, 21.718], [1.957, 7.489, 10.462], [1.086, 9.313, 16.105], [5.727, 7.964, 15.05], [0.529, 5.938, 12.068], [4.067, 0.836, 17.168], [8.104, 0.088, 18.167], [3.021, -0.003, 19.64], [8.73, 8.973, 12.637], [4.187, 8.772, 18.668], [8.594, 6.037, 16.957], [8.332, 0.943, 14.698], [1.739, 8.639, 18.05], [7.675, 1.368, 12.53], [1.598, 6.667, 13.912], [4.243, 3.276, 17.711], [4.628, 9.282, 13.281], [2.414, 2.656, 16.541], [9.294, 3.843, 16.747], [0.977, 8.596, 12.359], [2.389, 5.067, 19.566], [8.501, 6.392, 12.778], [9.967, 9.923, 19.526], [0.766, 7.065, 21.519]]}, "notes_on_the_results": {"known_limit": "Where our DFT code holds a lanthanide's 4f shell in the core, it uses pslibrary's PAW files with an added f projector. That projector was set by agreement with VASP, so a repeat in VASP isn't wholly independent. "}, "run_times": ["melt and quench of 2 cells with the learned potential PET-MAD, 64 runs (174 atoms): 3,325 to 5,804 s each on 4 vCPUs (AMD EPYC, Intel Xeon).", "r²SCAN relaxation in our DFT code, 128 runs (174 atoms): 193 to 1,130 s each on 16 vCPUs (AMD EPYC, Intel Xeon).", "HSE06 single point in our DFT code, 4 runs (174 atoms): 570 to 1,102 s each on 16 vCPUs (AMD EPYC, Intel Xeon)."]}